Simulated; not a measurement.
{"material": "YRh₅ on diamond(001)", "family": "contacts to diamond", "design": {"semiconductor": "diamond", "face": "(001)", "contact": "YRh5", "termination": null}, "name": "YRh₅ on diamond(001)", "semiconductor": "diamond", "semiconductor_face": "(001)", "contact": "YRh5", "contact_structure": "relaxed from COD 1523668", "contact_space_group": "P6/mmm", "spin": "none, so any magnetic order is left out", "terminating_element": null, "segregated_element": null, "method": "Periodic cells of alternating semiconductor and contact, each with two interfaces and its own orientation of the contact, which takes the strain. The learned potential PET-MAD chose each cell's endings and arrangement. Our DFT code then relaxed all but the semiconductor's middle in r²SCAN (PAW, 480 eV). A barrier joins r²SCAN's Fermi level to the bulk's HSE06 band edges through the electrostatic potential in that middle, with spin–orbit coupling in the valence edge. It and the interface energy are means of the cell's two interfaces. The interface energy is against the bulk semiconductor and the strained contact, whose strain energy is the learned potential's, at the chemical potentials given, which are in the middle of any range that is left free, and against the pure element for any added atoms. That with no reservoir has each cell at the potentials that favour it least, of those that the two crystals allow. A relaxation has settled once its forces are under 0.12 eV/Å and the next step promises under 0.03 eV, or once they are under 0.35 eV/Å and two steps have gained under 0.03 eV.", "check_against_measurements": {"summary": "This method failed its comparison with measurements on such contacts. Against published hole barriers of 38 contacts on bare or terminated diamond, it was 0.62 eV off (root mean square), and 0.31 eV too high on average. The difference between two contacts or terminations was 0.66 eV off, which ties with the 0.67 eV of predicting none. Compounds and interface energies are unchecked. That comparison came before terminated faces were made to keep their order, and a rerun of most of those cases was no better. The calculated gap is 5.30 eV, against a measured 5.47 (as quoted by Baumann and Nemanich, Journal of Applied Physics 83, 2072, 1998). So these values are this method's, and aren't known to be a real contact's.", "properties": {}}, "notes": ["with one cell, the barrier is that of the arrangement found, and another search could give a different one", "every interface is clean and at 0 K; the search lets the outer 3 to 4 Å of each crystal mix, which for a reactive metal can take up most or all of the contact, as that may be only 11 Å thick", "the search is short and can miss the lowest arrangement, and the barriers have no image lowering or band bending", "the k-mesh is shifted to leave out the zone's centre, so states at a band's very edge aren't sampled; a negative barrier means that the Fermi level lies in the band, and its size is rough", "VASP supplied the band edges' small steps from the k-mesh to the true extrema, and the spin–orbit shift"], "electron_barrier_eV": 4.18, "hole_barrier_eV": 1.11, "hse06_band_gap_eV": 5.3, "interface_energy_J_per_m2": 3.2, "interface_energy_with_no_reservoir_J_per_m2": 3.36, "values_are": "means over the cells", "cells_without_a_result": 0, "barrier_standard_error_eV": 0.14, "barrier_standard_error_is": "from the 0.14 eV by which such a contact's cells usually scatter", "chemical_potentials_against_the_elements_eV": {"C": 0.0, "Y": -0.98, "Rh": -0.2}, "cells": [{"contact_face": "(20-21)", "contact_strains_percent": [4.0, -2.9], "area_angstrom2": 50.7, "formula": "C160Rh30Y7", "electron_barrier_eV": 4.18, "hole_barrier_eV": 1.11, "interface_energy_J_per_m2": 3.2, "k_mesh": [6, 4, 1], "largest_force_eV_per_angstrom": 0.286, "relaxation_settled": true, "thickest_mixed_layer_angstrom": 0.0, "contact_atoms": 37, "contact_atoms_over_3.6_angstrom_from_the_semiconductors": 24, "structure_from_the_learned_potential": {"lattice_angstrom": [[-5.035, 0.0, 0.0], [-2.518, -10.071, 0.0], [1.222, -4.694, 30.633]], "species": ["Rh", "Rh", "Rh", "Rh", "Y", "Rh", "Rh", "Rh", "Rh", "Rh", "Y", "C", "C", "C", "C", "C", "C", "C", "C", "C", "C", "C", "C", "C", "C", "C", "C", "C", "C", "C", "C", "C", "C", "C", "C", "C", "C", "C", "C", "C", "C", "C", "C", "C", "C", "C", "C", "C", "C", "C", "C", "C", "C", "C", "C", "C", "C", "C", "C", "C", "C", "C", "C", "C", "C", "C", "C", "C", "C", "C", "C", "C", "C", "C", "C", "C", "C", "C", "C", "C", "C", "C", "C", "C", "C", "C", "C", "C", "C", "C", "C", "C", "C", "C", "C", "C", "C", "C", "C", "C", "C", "C", "C", "C", "C", "C", "C", "C", "C", "C", "C", "C", "C", "C", "C", "C", "C", "C", "C", "C", "C", "C", "C", "C", "C", "C", "C", "C", "C", "C", "C", "C", "C", "C", "C", "C", "C", "C", "C", "C", "C", "C", "C", "C", "C", "C", "C", "C", "C", "C", "C", "C", "C", "C", "C", "C", "C", "C", "C", "C", "C", "C", "C", "C", "C", "C", "C", "C", "C", "C", "C", "Y", "Rh", "Rh", "Rh", "Rh", "Rh", "Y", "Rh", "Rh", "Rh", "Rh", "Rh", "Y", "Rh", "Rh", "Rh", "Rh", "Rh", "Y", "Rh", "Rh", "Rh", "Rh", "Rh", "Y", "Rh"], "cartesian_positions_angstrom": [[-3.706, -4.789, -12.837], [-5.083, -9.835, -12.774], [-1.249, -4.833, -12.79], [-4.88, -7.135, -12.349], [-4.979, -1.472, -11.843], [-3.668, -8.858, -10.842], [-6.258, -8.699, -10.79], [-2.556, -6.361, -10.786], [-2.528, -3.602, -10.739], [-2.504, -0.99, -10.355], [-5.049, -5.05, -10.34], [-4.055, -1.25, -8.89], [-0.966, -1.268, -8.888], [-3.315, -8.829, -8.827], [-6.75, -8.816, -8.813], [-1.754, -6.309, -8.817], [-1.753, -3.742, -8.799], [-3.289, -6.305, -8.81], [-3.311, -3.734, -8.806], [-1.174, -0.017, -8.029], [-1.358, -5.03, -8.031], [-3.856, -0.002, -8.025], [-1.263, -2.505, -8.031], [-6.383, -7.557, -8.023], [-3.684, -7.564, -8.036], [-3.774, -2.492, -8.029], [-3.683, -5.02, -8.029], [-5.029, -7.561, -7.218], [-5.039, -5.04, -7.196], [-5.035, -10.053, -7.183], [-5.039, -2.572, -7.131], [-2.516, -2.434, -7.104], [-5.035, -0.017, -7.044], [-2.517, -5.021, -7.022], [-2.517, -7.561, -7.026], [-5.042, -6.304, -6.289], [-5.041, -8.806, -6.278], [-5.036, -3.791, -6.247], [-2.514, -1.228, -6.234], [-5.04, -1.276, -6.217], [-2.513, -3.744, -6.204], [-2.512, -8.817, -6.184], [-2.519, -6.294, -6.18], [-3.778, -3.774, -5.338], [-3.785, -8.808, -5.347], [-6.285, -6.294, -5.343], [-1.263, -1.247, -5.332], [-3.777, -1.259, -5.34], [-3.792, -6.292, -5.343], [-1.256, -3.773, -5.332], [-6.281, -8.815, -5.334], [-3.773, -2.517, -4.444], [-3.779, -5.035, -4.447], [-3.792, -7.55, -4.447], [-6.281, -7.55, -4.451], [-1.267, 0.01, -4.447], [-6.29, -5.038, -4.453], [-1.257, -2.509, -4.449], [-3.771, -0.002, -4.451], [-5.036, -10.071, -3.561], [-5.036, -7.553, -3.561], [-5.036, -5.036, -3.561], [-2.518, -10.071, -3.561], [-2.518, -7.553, -3.561], [-2.518, -5.036, -3.561], [-2.518, -2.518, -3.561], [-5.036, -2.518, -3.561], [-5.036, -8.812, -2.67], [-5.036, -6.294, -2.67], [-5.036, -3.777, -2.67], [-2.518, -8.812, -2.67], [-2.518, -6.294, -2.67], [-2.518, -3.777, -2.67], [-2.518, -1.259, -2.67], [-5.036, -1.259, -2.67], [-1.259, -1.259, -1.78], [-3.777, -8.812, -1.78], [-3.777, -6.294, -1.78], [-3.777, -1.259, -1.78], [-6.294, -8.812, -1.78], [-6.294, -6.294, -1.78], [-1.259, -3.777, -1.78], [-3.777, -3.777, -1.78], [-3.777, -10.071, -0.89], [-3.777, -7.553, -0.89], [-3.777, -5.036, -0.89], [-3.777, 0.0, -0.89], [-6.294, -7.553, -0.89], [-6.294, -5.036, -0.89], [-1.259, -2.518, -0.89], [-3.777, -2.518, -0.89], [-5.036, -2.518, 0.0], [-2.518, -10.071, 0.0], [-2.518, -7.553, 0.0], [-2.518, -2.518, 0.0], [-5.036, -10.071, 0.0], [-5.036, -7.553, 0.0], [-5.036, -5.036, 0.0], [-2.518, -5.036, 0.0], [-5.036, -1.259, 0.89], [-2.518, -8.812, 0.89], [-2.518, -6.294, 0.89], [-2.518, -1.259, 0.89], [-5.036, -8.812, 0.89], [-5.036, -6.294, 0.89], [-5.036, -3.777, 0.89], [-2.518, -3.777, 0.89], [-3.777, -3.777, 1.78], [-3.777, -1.259, 1.78], [-6.294, -8.812, 1.78], [-1.259, -3.777, 1.78], [-1.259, -1.259, 1.78], [-3.777, -8.812, 1.78], [-3.777, -6.294, 1.78], [-6.294, -6.294, 1.78], [-3.777, -2.518, 2.67], [-6.294, -10.071, 2.67], [-6.294, -7.553, 2.67], [-1.259, -2.518, 2.67], [-3.777, -10.071, 2.67], [-3.777, -7.553, 2.67], [-3.777, -5.036, 2.67], [-1.259, -5.036, 2.67], [-2.518, -5.036, 3.561], [-2.518, -2.518, 3.561], [-5.036, -10.071, 3.561], [-5.036, -5.036, 3.561], [-5.036, -2.518, 3.561], [-2.518, -10.071, 3.561], [-2.518, -7.553, 3.561], [-5.036, -7.553, 3.561], [-5.03, -1.258, 4.45], [-5.037, -3.783, 4.449], [-2.523, -3.78, 4.45], [-2.515, -1.258, 4.449], [-5.029, -8.81, 4.457], [-2.536, -6.293, 4.457], [-5.029, -6.292, 4.457], [-2.53, -8.81, 4.456], [-6.297, -8.814, 5.292], [-6.301, -6.281, 5.295], [-3.771, -1.287, 5.314], [-1.263, -3.75, 5.324], [-3.78, -3.819, 5.344], [-1.257, -1.228, 5.35], [-3.78, -6.295, 5.399], [-3.781, -8.806, 5.401], [-3.776, -0.011, 6.126], [-6.304, -7.549, 6.139], [-1.269, -5.014, 6.152], [-3.773, -2.613, 6.211], [-1.257, -2.441, 6.221], [-3.781, -5.04, 6.324], [-3.786, -7.547, 6.317], [-3.78, -10.062, 6.322], [-2.509, -2.525, 7.132], [-2.609, -0.013, 7.139], [-4.951, -0.007, 7.135], [-5.038, -2.526, 7.136], [-5.131, -5.024, 7.147], [-2.433, -7.547, 7.145], [-5.14, -7.559, 7.145], [-2.438, -5.012, 7.158], [-3.014, -1.289, 7.878], [-4.545, -1.279, 7.882], [-7.075, -8.828, 7.917], [-5.531, -8.835, 7.923], [-2.039, -6.269, 7.932], [-5.536, -6.279, 7.931], [-5.478, -3.76, 7.949], [-2.071, -3.747, 7.962], [-3.785, -7.545, 9.483], [-3.762, -1.429, 9.799], [-6.303, -8.924, 9.887], [-6.322, -6.192, 9.908], [-5.039, -3.832, 9.944], [-2.449, -3.746, 9.977], [-1.212, -1.131, 11.198], [-3.696, -5.468, 11.475], [-5.029, -7.774, 11.949], [-3.813, -2.841, 12.01], [-2.456, -7.753, 12.028], [-3.693, -0.091, 12.167], [-6.235, -4.81, 12.906], [-3.768, -9.342, 13.621], [-2.318, -1.711, 13.813], [-3.836, -6.581, 13.893], [-4.826, -1.497, 14.077], [-3.685, -3.903, 14.38], [-6.274, -8.618, 14.904], [-1.144, -3.279, 15.514], [-2.289, -5.687, 15.724], [-1.3, -0.584, 15.92], [-4.811, -5.48, 16.08], [-3.773, -7.9, 16.211], [-3.695, -2.391, 16.923], [-6.218, -7.145, 17.588]]}, "structure_relaxed_in_r2scan": {"lattice_angstrom": [[-5.035, 0.0, 0.0], [-2.518, -10.071, 0.0], [1.268, -4.729, 30.664]], "species": ["Rh", "Rh", "Rh", "Rh", "Y", "Rh", "Rh", "Rh", "Rh", "Rh", "Y", "C", "C", "C", "C", "C", "C", "C", "C", "C", "C", "C", "C", "C", "C", "C", "C", "C", "C", "C", "C", "C", "C", "C", "C", "C", "C", "C", "C", "C", "C", "C", "C", "C", "C", "C", "C", "C", "C", "C", "C", "C", "C", "C", "C", "C", "C", "C", "C", "C", "C", "C", "C", "C", "C", "C", "C", "C", "C", "C", "C", "C", "C", "C", "C", "C", "C", "C", "C", "C", "C", "C", "C", "C", "C", "C", "C", "C", "C", "C", "C", "C", "C", "C", "C", "C", "C", "C", "C", "C", "C", "C", "C", "C", "C", "C", "C", "C", "C", "C", "C", "C", "C", "C", "C", "C", "C", "C", "C", "C", "C", "C", "C", "C", "C", "C", "C", "C", "C", "C", "C", "C", "C", "C", "C", "C", "C", "C", "C", "C", "C", "C", "C", "C", "C", "C", "C", "C", "C", "C", "C", "C", "C", "C", "C", "C", "C", "C", "C", "C", "C", "C", "C", "C", "C", "C", "C", "C", "C", "C", "C", "Y", "Rh", "Rh", "Rh", "Rh", "Rh", "Y", "Rh", "Rh", "Rh", "Rh", "Rh", "Y", "Rh", "Rh", "Rh", "Rh", "Rh", "Y", "Rh", "Rh", "Rh", "Rh", "Rh", "Y", "Rh"], "cartesian_positions_angstrom": [[-3.736, -4.78, -12.813], [-5.046, -9.762, -12.805], [-1.274, -4.733, -12.807], [-5.038, -7.118, -12.357], [-5.041, -1.438, -11.838], [-3.748, -8.756, -10.836], [-6.336, -8.752, -10.833], [-2.521, -6.357, -10.796], [-2.518, -3.559, -10.755], [-2.516, -0.954, -10.377], [-5.038, -5.074, -10.29], [-3.898, -1.259, -8.896], [-1.142, -1.259, -8.889], [-3.315, -8.826, -8.828], [-6.758, -8.836, -8.826], [-1.758, -6.319, -8.821], [-1.756, -3.746, -8.8], [-3.278, -6.318, -8.82], [-3.284, -3.741, -8.8], [-1.195, -0.01, -8.041], [-1.353, -5.034, -8.029], [-3.843, -0.018, -8.038], [-1.285, -2.497, -8.039], [-6.385, -7.575, -8.039], [-3.693, -7.57, -8.035], [-3.751, -2.491, -8.039], [-3.684, -5.033, -8.032], [-5.04, -7.562, -7.225], [-5.035, -5.038, -7.209], [-5.035, -10.055, -7.184], [-5.035, -2.552, -7.155], [-2.518, -2.442, -7.086], [-5.039, -0.037, -7.067], [-2.519, -5.037, -7.027], [-2.52, -7.572, -7.03], [-5.038, -6.302, -6.298], [-5.035, -8.812, -6.283], [-5.035, -3.785, -6.267], [-2.518, -1.225, -6.225], [-5.033, -1.28, -6.22], [-2.517, -3.754, -6.208], [-2.519, -8.832, -6.187], [-2.52, -6.305, -6.179], [-3.782, -3.778, -5.344], [-3.789, -8.814, -5.34], [-6.282, -6.295, -5.344], [-1.258, -1.258, -5.333], [-3.775, -1.259, -5.33], [-3.794, -6.296, -5.344], [-1.253, -3.778, -5.344], [-6.283, -8.813, -5.341], [-3.778, -2.522, -4.45], [-3.785, -5.037, -4.452], [-3.787, -7.554, -4.451], [-6.284, -7.552, -4.452], [-1.262, 0.0, -4.448], [-6.286, -5.037, -4.451], [-1.257, -2.52, -4.451], [-3.773, 0.002, -4.448], [-5.036, -10.071, -3.561], [-5.036, -7.553, -3.561], [-5.036, -5.036, -3.561], [-2.518, -10.071, -3.561], [-2.518, -7.553, -3.561], [-2.518, -5.036, -3.561], [-2.518, -2.518, -3.561], [-5.036, -2.518, -3.561], [-5.036, -8.812, -2.67], [-5.036, -6.294, -2.67], [-5.036, -3.777, -2.67], [-2.518, -8.812, -2.67], [-2.518, -6.294, -2.67], [-2.518, -3.777, -2.67], [-2.518, -1.259, -2.67], [-5.036, -1.259, -2.67], [-1.259, -1.259, -1.78], [-3.777, -8.812, -1.78], [-3.777, -6.294, -1.78], [-3.777, -1.259, -1.78], [-6.294, -8.812, -1.78], [-6.294, -6.294, -1.78], [-1.259, -3.777, -1.78], [-3.777, -3.777, -1.78], [-3.777, -10.071, -0.89], [-3.777, -7.553, -0.89], [-3.777, -5.036, -0.89], [-3.777, 0.0, -0.89], [-6.294, -7.553, -0.89], [-6.294, -5.036, -0.89], [-1.259, -2.518, -0.89], [-3.777, -2.518, -0.89], [-5.036, -2.518, 0.0], [-2.518, -10.071, 0.0], [-2.518, -7.553, 0.0], [-2.518, -2.518, 0.0], [-5.036, -10.071, 0.0], [-5.036, -7.553, 0.0], [-5.036, -5.036, 0.0], [-2.518, -5.036, 0.0], [-5.036, -1.259, 0.89], [-2.518, -8.812, 0.89], [-2.518, -6.294, 0.89], [-2.518, -1.259, 0.89], [-5.036, -8.812, 0.89], [-5.036, -6.294, 0.89], [-5.036, -3.777, 0.89], [-2.518, -3.777, 0.89], [-3.777, -3.777, 1.78], [-3.777, -1.259, 1.78], [-6.294, -8.812, 1.78], [-1.259, -3.777, 1.78], [-1.259, -1.259, 1.78], [-3.777, -8.812, 1.78], [-3.777, -6.294, 1.78], [-6.294, -6.294, 1.78], [-3.777, -2.518, 2.67], [-6.294, -10.071, 2.67], [-6.294, -7.553, 2.67], [-1.259, -2.518, 2.67], [-3.777, -10.071, 2.67], [-3.777, -7.553, 2.67], [-3.777, -5.036, 2.67], [-1.259, -5.036, 2.67], [-2.518, -5.036, 3.561], [-2.518, -2.518, 3.561], [-5.036, -10.071, 3.561], [-5.036, -5.036, 3.561], [-5.036, -2.518, 3.561], [-2.518, -10.071, 3.561], [-2.518, -7.553, 3.561], [-5.036, -7.553, 3.561], [-5.037, -1.259, 4.449], [-5.035, -3.779, 4.449], [-2.518, -3.778, 4.449], [-2.514, -1.259, 4.451], [-5.027, -8.811, 4.45], [-2.529, -6.294, 4.455], [-5.024, -6.293, 4.452], [-2.525, -8.811, 4.453], [-6.293, -8.814, 5.293], [-6.293, -6.279, 5.293], [-3.776, -1.292, 5.32], [-1.259, -3.748, 5.326], [-3.776, -3.816, 5.35], [-1.257, -1.231, 5.359], [-3.777, -6.296, 5.406], [-3.778, -8.815, 5.4], [-3.776, -0.012, 6.132], [-6.296, -7.543, 6.137], [-1.254, -5.014, 6.153], [-3.781, -2.616, 6.227], [-1.257, -2.44, 6.239], [-3.774, -5.041, 6.333], [-3.774, -7.557, 6.325], [-3.776, -10.068, 6.332], [-2.519, -2.528, 7.144], [-2.606, -0.009, 7.147], [-4.946, -0.011, 7.147], [-5.036, -2.525, 7.15], [-5.118, -5.018, 7.158], [-2.424, -7.552, 7.149], [-5.129, -7.551, 7.146], [-2.428, -5.02, 7.157], [-3.027, -1.286, 7.88], [-4.525, -1.284, 7.884], [-7.054, -8.833, 7.927], [-5.532, -8.83, 7.927], [-2.018, -6.272, 7.939], [-5.533, -6.27, 7.939], [-5.489, -3.755, 7.955], [-2.062, -3.756, 7.956], [-3.779, -7.532, 9.433], [-3.764, -1.451, 9.817], [-6.297, -8.961, 9.897], [-6.298, -6.195, 9.917], [-5.052, -3.811, 9.967], [-2.467, -3.791, 9.979], [-1.229, -1.188, 11.277], [-3.746, -5.473, 11.478], [-5.072, -7.767, 11.982], [-3.765, -2.887, 12.027], [-2.501, -7.815, 11.985], [-3.73, -0.101, 12.149], [-6.269, -4.908, 12.961], [-3.796, -9.302, 13.688], [-2.496, -1.61, 13.954], [-3.763, -6.597, 13.873], [-4.984, -1.553, 13.982], [-3.763, -3.907, 14.374], [-6.283, -8.625, 14.928], [-1.215, -3.281, 15.513], [-2.411, -5.627, 15.831], [-1.25, -0.58, 15.966], [-4.939, -5.579, 15.992], [-3.731, -7.942, 16.175], [-3.763, -2.345, 16.901], [-6.32, -7.139, 17.631]]}}], "notes_on_the_results": {"notes": ["the search could add or remove atoms at the chemical potentials given, as if from a reservoir, and the interface energy includes what that gained; had the two crystals been their only source, with pure elements left over, the same cells would give 3.36 J/m², or less if those elements reacted in turn"]}, "run_times": ["structure search with the learned potential PET-MAD (197 atoms): 1,768 s on 16 vCPUs (AMD EPYC).", "r²SCAN relaxation in our DFT code (197 atoms): 478 s on 16 vCPUs (AMD EPYC).", "r²SCAN single point in our DFT code (197 atoms): 795 s on 16 vCPUs (AMD EPYC)."]}